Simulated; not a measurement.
{"formula": "La4Ge3S12", "space_group": "R3c", "property": "surface energy and band edges", "of": {"face": "(0 1 -1 2)", "terminations": ["half a plane of S, with La at 0.25 Å beneath it as cut", "half a plane of S, with S at 0.71 Å beneath it as cut"]}, "method": {"name": "r²SCAN on a slab", "program": "dft"}, "notes": ["The cut leaves half of one plane on each side, and a face that ends in a whole plane can have very different values.", "The cut breaks 10.5 La–S (2.93 to 3.11 Å) and 0.9 Ge–S (2.21 Å) bonds per nm², besides 1.8 La–S (3.79 Å) contacts, for the two new faces together.", "The slab's two sides differ, so its energy and stress are their means, and any pair of numbers is in the order of the terminations.", "The slab is bare and stoichiometric. A learned potential (PET-OMat) chose its cut.", "The remaining notes are on the crystal's structure and ground state.", "The gap in r²SCAN is typically 20 to 30% too narrow, by our tests."], "caution": "Some of these results are doubtful; see the notes after them.", "structure": {"cell": {"a": 19.599, "c": 8.142}, "sites": [["La", "6a", 0, 0, 0], ["La", "18b", 0.0032, 0.2311, 0.2056], ["Ge", "18b", 0.1462, 0.4667, 0.3222], ["S", "18b", 0.0633, 0.3946, 0.5182], ["S", "18b", 0.0857, 0.2011, 0.501], ["S", "18b", 0.1242, 0.0606, 0.7506], ["S", "18b", 0.1539, 0.3794, 0.1645]], "relaxed_in": "r²SCAN", "starting_structure": "a calculated one from the Materials Project", "slab": {"atoms": 190, "thickness_A": 19.8, "surface_cell": {"a": 11.64, "b": 19.6, "gamma": 90.0}}}, "values": {"mean_surface_energy_J_per_m2": null, "ionisation_energy_eV": null, "electron_affinity_eV": null}, "ground_state": {"method": "r²SCAN", "program": "dft", "energy_above_hull_meV_per_atom": 0, "magnetic_order": "none"}, "notes_on_the_results": {"notes": ["As cut, the slab has an electric field inside, from a polar cut or from charge that passes between its sides, and it wasn't relaxed. Another termination of this face needn't have one. Such a field tilts a slab's levels, and makes its energy depend on its thickness. So its figures are unreliable, and none is given as a value."], "on_the_method": {"known_error": "None applies, since it gives no value."}}, "run_times": {"this_property": ["The learned potential PET-OMat, first guess at the structure, which DFT may not use (38 atoms): 9 s on 4 vCPUs (AMD EPYC).", "The learned potential PET-OMat, screening and relaxations of candidate slabs, 6 runs: from 87 s (at most 128 atoms, 1 face) to 8.2 min (at most 128 atoms, 11 faces) on 16 vCPUs (AMD EPYC), summing to 22 min.", "r²SCAN relaxation in a fixed cell, 7 runs (cell with vacuum): from 40 s (76 atoms, 4 k-points, 5 steps) to 2.1 min (114 atoms, 4 k-points, 8 steps) on 16 vCPUs (AMD EPYC), summing to 9.5 min.", "r²SCAN single point, 30 runs: from 22 s (76 atoms, 4 k-points, cell with vacuum) to 8.1 min (114 atoms, 25 k-points, cell with vacuum) on 16 vCPUs (AMD EPYC), summing to 71 min.", "r²SCAN single point, 3 runs (38 atoms): from 44 s (16 k-points) to 58 s (18 k-points) on 4 vCPUs (AMD EPYC), summing to 2.6 min.", "r²SCAN single point (190 atoms, 15 k-points, cell with vacuum): 4.0 min on 32 vCPUs (AMD EPYC).", "r²SCAN single point with band energies, 4 runs: from 13 s (38 atoms, 3×3×3 k-mesh, bands at 1 k-point) to 5.1 min (114 atoms, 6 k-points, bands at 17 k-points, cell with vacuum) on 16 vCPUs (AMD EPYC), summing to 13 min.", "HSE06 single point with band energies (38 atoms, 3×3×3 k-mesh, bands at 2 k-points): 1.7 min on 32 vCPUs (AMD EPYC).", "HSE06 single point, 2 runs (76 atoms, cell with vacuum): 2.5 min (2 k-points) and 3.3 min (4 k-points) on 16 vCPUs (AMD EPYC).", "Together these used 36 vCPU-hours.", "These runs were for 10 cuts of its faces together."]}}